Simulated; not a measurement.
{"formula": "InF2", "space_group": "C2/c", "property": "quasiparticle band gap", "method": {"name": "G₀W₀ from r²SCAN, without phonons or spin–orbit coupling, but for the values that name the coupling", "program": "dft", "known_error": "In our tests on 16 semiconductors with heavy atoms, none an oxide, G₀W₀ from r²SCAN missed the measured band gap by 0.2 eV on average without spin–orbit coupling, and by 0.13 with it."}, "notes": ["For the gap with spin–orbit coupling, each band edge is moved as the coupling moves it in r²SCAN.", "Excitons absorb light below this gap: in our calculations on halides by 0.1 eV in a network with a narrow gap, as in PbI₂, and by 0.5 to 2.3 eV where the gap is wide or the complexes are separate, as in NaCl, LiF and Cs₂TiBr₆.", "The DFT code gives the quasiparticle levels, and our own scripts extrapolate them in plane waves and k-points and interpolate them onto a denser mesh of k-points.", "Coordinates of k are in the reciprocal axes of the conventional cell."], "caution": "Some of these results are doubtful; see the notes after them.", "structure": {"cell": {"a": 13.382, "b": 5.287, "c": 5.829, "beta": 106.36}, "sites": [["In", "4c", 0.25, 0.25, 0], ["In", "4e", 0, 0.2457, 0.25], ["F", "8f", 0.1045, 0.405, 0.9522], ["F", "8f", 0.2037, 0.0633, 0.6682]], "relaxed_in": "r²SCAN", "starting_structure": "a calculated one from the Alexandria database"}, "values": {"band_gap_eV": 3.46, "gap_type": "direct, or nearly so", "valence_top_at": "zone-boundary point k = (1, 0, 0)", "conduction_bottom_at": "zone-boundary point k = (1, 0, 0)", "least_direct_gap_eV": 3.46, "numerical_error_eV": 0.05, "quasiparticle_weight_at_valence_top": 0.8, "quasiparticle_weight_at_conduction_bottom": 0.83, "gap_between_the_same_states_in_r²SCAN_eV": 1.37, "gap_between_the_same_states_with_bare_exchange_eV": 7.3, "band_gap_with_spin_orbit_eV": 3.46, "least_direct_gap_with_spin_orbit_eV": 3.46}, "ground_state": {"method": "r²SCAN", "program": "dft", "energy_above_hull_meV_per_atom": 0, "band_gap_eV": 1.37, "magnetic_order": "none"}, "notes_on_the_results": {"notes": ["Other k-points, in another valley or along a flat band, lie so near an edge in energy that whether the gap is direct is too close to tell. Taken at face value, the valence band is 0.05 eV lower at a point near k = (0.4, 0, 0.05) than at the zone-boundary point k = (1, 0, 0).", "On 72 k-points, with the screening and the empty bands cut off at 100 eV, G₀W₀'s gap is an unconverged 3.36 eV. Extrapolating the mesh, from 36 and 72 points, changes that by 0.00 eV. Extrapolating the basis, by runs with harder PAW files and cutoffs of up to 260 eV on a coarser mesh, and by a remainder that is fitted to higher cutoffs in small cells, changes it by +0.11 eV. The numerical error is about ±0.05 eV, mostly from the basis.", "G₀W₀ more than doubles r²SCAN's gap, so it depends more than usual on that start. In our tests on 14 such crystals, a start from HSE06 gave 0.1 to 1.3 eV more, with a median of 0.45.", "Spin–orbit coupling changes r²SCAN's gap by under 0.02 eV."]}, "run_times": {"this_property": ["G₀W₀@r²SCAN quasiparticle energies with their ground state, 3 runs (12 atoms): from 12 s (36 k-points, 503 bands, 100 eV screening cutoff) to 25 s (4 k-points, 1,954 bands, 260 eV screening cutoff) on 16 vCPUs (AMD EPYC), summing to 60 s.", "G₀W₀@r²SCAN quasiparticle energies with their ground state, 3 runs (12 atoms, 4 k-points): from 10 s (503 bands, 100 eV screening cutoff) to 31 s (1,022 bands, 165 eV screening cutoff) on 4 vCPUs (AMD EPYC), summing to 61 s.", "r²SCAN single point with band energies (12 atoms, 48 k-points, bands at 28 k-points): 13 s on 4 vCPUs (Intel Xeon).", "r²SCAN+SOC single point with band energies (12 atoms, 48 k-points, with a search for the band edges over many further k-points): 13 s on 16 vCPUs (AMD EPYC).", "Together these used 24 vCPU-minutes."]}}